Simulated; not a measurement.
{"formula": "Ga3AsTe2Se", "space_group": "Cm", "property": "Seebeck coefficient against doping and temperature", "of": {"carriers": "holes"}, "method": {"name": "Boltzmann equation at a constant relaxation time, on HSE06's bands with spin–orbit coupling, as our own script fitted them to its levels and r²SCAN's", "program": "The DFT code and BoltzTraP2 26.3.1", "known_error": "In our tests on 16 doped crystals with gaps under 1 eV in r²SCAN, it missed 66 measured coefficients by 20 μV/K in the median, and nine in ten by under 70."}, "notes": ["BoltzTraP2 interpolated the bands from 467 k-points that symmetry leaves distinct, and misses further points near the edges by about 1 meV.", "Each mass is that of one parabolic band with as many holes and the same conductivity or Seebeck coefficient.", "The values without an axis are for grains of all orientations side by side. In so low a symmetry the axes are the conductivity's principal ones, which are found anew at each doping and temperature.", "While one sign of carrier conducts, the coefficient depends on how the relaxation time changes with energy, and not on its length. The second set of values has scattering in proportion to the density of states, which in doped crystals missed measurements by more, nearly always falling short, and sometimes had the wrong sign.", "Doping only moves the Fermi level in the static crystal's bands, which is crude at 10²¹ per cm³. Phonon drag and polarons are left out, and whether the crystal can be so doped or so heated isn't calculated.", "The remaining notes are on the crystal's structure and ground state.", "Without spin–orbit coupling, a narrow gap in r²SCAN+rVV10 of a compound of Sb, Te, Hg or Tl can be too wide as well as too narrow."], "values": {"net_doping_per_cm3": [1e+18, 1e+19, 1e+20, 1e+21], "seebeck_coefficient_microvolt_per_K": {"300 K": [419, 232, 96, 37], "600 K": [543, 348, 177, 69], "900 K": [618, 422, 238, 97]}, "seebeck_coefficient_with_scattering_by_density_of_states_microvolt_per_K": {"300 K": [333, 152, 35, 6], "600 K": [446, 253, 89, 14], "900 K": [516, 321, 140, 31]}, "seebeck_coefficient_by_axis_microvolt_per_K": {"best conducting": {"300 K": [418, 230, 92, 36], "600 K": [537, 342, 171, 67], "900 K": [612, 415, 230, 92]}, "second": {"300 K": [424, 239, 104, 28], "600 K": [551, 356, 182, 53], "900 K": [618, 422, 235, 80]}, "third": {"300 K": [407, 226, 109, 58], "600 K": [569, 376, 216, 107], "900 K": [669, 475, 292, 144]}}, "conductivity_over_relaxation_time_1e18_per_ohm_m_s": {"300 K": [0.065, 0.62, 4.9, 29], "600 K": [0.05, 0.49, 4.3, 27], "900 K": [0.04, 0.39, 3.6, 25]}, "conductivity_over_relaxation_time_by_axis_1e18_per_ohm_m_s": {"best conducting": {"300 K": [0.14, 1.3, 10, 53], "600 K": [0.1, 0.99, 8.6, 51], "900 K": [0.079, 0.78, 7.1, 47]}, "second": {"300 K": [0.044, 0.42, 3.6, 22], "600 K": [0.036, 0.35, 3.2, 20], "900 K": [0.029, 0.29, 2.7, 18]}, "third": {"300 K": [0.014, 0.13, 1.0, 11], "600 K": [0.011, 0.11, 1.0, 11], "900 K": [0.011, 0.11, 1.1, 11]}}, "undoped_seebeck_coefficient_microvolt_per_K": {"900 K": -449}, "undoped_seebeck_coefficient_with_scattering_by_density_of_states_microvolt_per_K": {"900 K": -627}, "undoped_seebeck_coefficient_by_axis_microvolt_per_K": {"best conducting": {"900 K": -151}, "second": {"900 K": -652}, "third": {"900 K": -668}}, "undoped_conductivity_over_relaxation_time_1e18_per_ohm_m_s": {"900 K": 0.0018}, "undoped_conductivity_over_relaxation_time_by_axis_1e18_per_ohm_m_s": {"best conducting": {"900 K": 0.0022}, "second": {"900 K": 0.002}, "third": {"900 K": 0.0012}}, "undoped_carriers_of_each_sign_per_cm3": {"900 K": 1.2e+16}, "fermi_level_below_the_valence_band_top_eV": {"300 K": [-0.06, 0.01, 0.11, 0.33], "600 K": [-0.19, -0.07, 0.08, 0.32], "900 K": [-0.35, -0.17, 0.02, 0.29]}, "conductivity_mass_in_electron_masses": {"300 K": [0.43, 0.45, 0.57, 0.97], "600 K": [0.57, 0.58, 0.66, 1.0], "900 K": [0.71, 0.72, 0.77, 1.1]}, "seebeck_mass_in_electron_masses": {"300 K": [0.56, 0.58, 0.74, 1.2], "600 K": [0.73, 0.75, 0.85, 1.2], "900 K": [0.88, 0.89, 0.95, 1.2]}, "highest_power_factor_over_relaxation_time_1e10_W_per_m_K2_s": {"300 K": 4.7, "600 K": 15, "900 K": 27}, "doping_at_that_power_factor_per_cm3": {"300 K": 6e+20, "600 K": 4e+20, "900 K": 5e+20}, "seebeck_coefficient_at_that_power_factor_microvolt_per_K": {"300 K": 49, "600 K": 108, "900 K": 138}, "with_a_coefficient_of_at_least_100_microvolt_per_K": {"highest_power_factor_over_relaxation_time_1e10_W_per_m_K2_s": {"300 K": 4.5}, "doping_at_that_power_factor_per_cm3": {"300 K": 8e+19}, "seebeck_coefficient_at_that_power_factor_microvolt_per_K": {"300 K": 108}}, "gap_of_these_bands_eV": 1.31}, "structure": {"cell": {"a": 13.361, "b": 4.065, "c": 7.073, "beta": 99.12}, "sites": [["Ga", "2a", 0, 0, 0], ["Ga", "2a", 0.2358, 0, 0.7912], ["Ga", "2a", 0.4863, 0, 0.527], ["As", "2a", 0.4242, 0, 0.8335], ["Te", "2a", 0.6836, 0, 0.5537], ["Te", "2a", 0.9103, 0, 0.3132], ["Se", "2a", 0.1775, 0, 0.0867]], "relaxed_in": "r²SCAN+rVV10", "starting_structure": "a calculated one, made by putting other elements into a structure from the Materials Project or the Crystallography Open Database and relaxing it with the learned potential PET-OMat"}, "ground_state": {"method": "r²SCAN+rVV10", "program": "dft", "energy_above_hull_meV_per_atom": 17, "magnetic_order": "none"}, "notes_on_the_results": {"notes": ["The bands are r²SCAN's, corrected by a fit to HSE06's own levels at 53 k-points. Near the edges the fit misses a point that is left out of it by about 3 meV, on average.", "The bands have a gap of 1.31 eV, against a gap of 0.88 eV in r²SCAN with spin–orbit coupling.", "Within 0.3 eV of their top, the valence bands have maxima at Γ (one valley) and at Γ (one valley, 0.24 eV lower).", "The undoped values hang on the gap, and the coefficient above all on the assumption that electrons and holes have the same relaxation time. At 900 K they hold only for a perfect crystal, since a real one's defects can outnumber so few carriers. At 300 and 600 K the gap is too wide for the sums to give them.", "The highest power factor is sought among the dopings of 10¹⁷ to 10²¹ per cm³ that give the coefficient the carriers' own sign, and leave the Fermi level within 0.5 eV of the gap. At 300 K its coefficient is under 100 μV/K in size, so the carriers' own conduction of heat would leave a poor thermoelectric."]}, "run_times": {"this_property": ["r²SCAN single point, 2 runs (7 atoms): 11 s (60 k-points) and 25 s (225 k-points) on 4 vCPUs (AMD EPYC).", "r²SCAN single point with band energies (7 atoms, 128 k-points, bands at 180 k-points): 15 s on 16 vCPUs (AMD EPYC).", "r²SCAN single point with band energies (7 atoms, 128 k-points, bands at 15 k-points): 20 s on 4 vCPUs (AMD EPYC).", "r²SCAN+SOC single point with band energies, 9 runs (7 atoms, 96 k-points): from 10 s (bands at 3 k-points) to 35 s (bands at 105 k-points) on 16 vCPUs (AMD EPYC), summing to 3.9 min.", "Gaussian-process model of a hybrid's correction to the bands, 3 runs: 2 to 3 s each on 4 vCPUs, summing to 7 s.", "HSE06+SOC single point with band energies, 2 runs (7 atoms, 16 k-points, light settings): 2.0 min (bands at 20 k-points) and 2.2 min (bands at 26 k-points) on 16 vCPUs (AMD EPYC).", "BoltzTraP2, band interpolation and Boltzmann transport (7 atoms, 16 bands, 467 irreducible k-points): 39 s on 4 vCPUs (Intel Xeon).", "BoltzTraP2, band interpolation and search for valleys (7 atoms, 16 bands, 467 irreducible k-points): 27 s on 4 vCPUs (Intel Xeon).", "Together these used 2.4 vCPU-hours."]}}